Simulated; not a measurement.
{"formula": "K3Tm2BiSe6", "space_group": "C2/m", "property": "Bader charges", "method": {"name": "r²SCAN+rVV10, with Bader's analysis of the density", "program": "our DFT code", "known_error": "In our tests on ten compounds of lanthanides with 4f in the core, our DFT code's charge on the lanthanide was 0.03 to 0.08 e higher than VASP's, and no other element's differed by more."}, "notes": ["A Bader charge is not an oxidation state: in a salt it's usually smaller, and in an alloy it also counts how the atoms share the space.", "Our own script averages the atoms' charges, and gives any maximum of the density on a bond between two like atoms of a non-metal or metalloid to those atoms.", "The values leave out spin–orbit coupling.", "The remaining notes are on the crystal's structure and ground state.", "Tm is calculated as trivalent, with its 4f electrons held in the core, so their moment and levels are left out. Its PAW file is pslibrary's, regenerated with an added f projector that was set by agreement with VASP.", "Tm's empty 4f level may really lie below the conduction band, and narrow the gap.", "Without spin–orbit coupling, the gap in r²SCAN+rVV10 of a compound of Pb, Bi or Po can be far wider than the real one, as it is in PbTe and Bi₂Te₃.", "With spin–orbit coupling a gap in r²SCAN+rVV10 is usually too narrow, so it needn't be nearer the real one than the gap without.", "The ground state's values with spin–orbit coupling are our DFT code's without it, plus the changes that VASP finds in r²SCAN, since our DFT code can't add it with our PAW files that hold 4f electrons in the core."], "caution": "The crystal's structure or ground state is in some doubt; see the notes after the results.", "structure": {"cell": {"a": 7.224, "b": 12.511, "c": 7.921, "beta": 107.7}, "sites": [["K", "2a", 0, 0, 0], ["K", "4g", 0, 0.3369, 0], ["Tm", "4h", 0, 0.1671, 0.5], ["Bi", "2d", 0, 0.5, 0.5], ["Se", "4i", 0.2247, 0, 0.7069], ["Se", "8j", 0.2415, 0.328, 0.7082]], "relaxed_in": "r²SCAN+rVV10", "starting_structure": "a calculated one from the Alexandria database"}, "values": {"mean_charges_e": {"K": 0.8, "Tm": 1.92, "Bi": 1.21, "Se": -1.24}, "mean_basin_volumes_Å3": {"K": 21.2, "Tm": 15.4, "Bi": 23.4, "Se": 37.2}}, "ground_state": {"method": "r²SCAN+rVV10", "program": "our DFT code", "energy_above_hull_meV_per_atom": 1, "magnetic_order_without_4f_moments": "none"}, "notes_on_the_results": {"notes": ["The remaining notes are on the crystal's structure and ground state.", "The ground state's band edges weren't searched for again with spin–orbit coupling, so its gap with that may be too wide."]}, "run_times": {"this_property": ["Our DFT code, r²SCAN+rVV10 single point with Bader charges (12 atoms, 5×5×5 k-mesh): 25 s on 16 vCPUs (Intel Xeon)."]}}